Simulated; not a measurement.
{"formula": "Sc2Ru3Ga", "space_group": "R-3m", "property": "Mössbauer parameters", "of": {"nucleus": "99Ru"}, "method": {"name": "r²SCAN", "program": "dft", "known_error": "In our tests its isomer shifts missed 11 measured ones by 0.06 mm/s on average, of a range of 1.9."}, "notes": ["The parameters are for atoms at rest. Velocities are for the γ ray of 89.4 keV. The coupling is eQVzz, for the excited level's tabulated quadrupole moment Q of +231 mb (Stone, IAEA, INDC(NDS)-0833, 2021).", "The hyperfine field rests on the calculated magnetic order, leaves out its orbital and dipolar parts, which can be as large, and isn't given as a value. In our tests on two oxides, with parallel spins, it was 0.9 and 2.9 times the measured one.", "The isomer shift is against Ru metal, from the density at the nucleus by a straight line that is fitted to the measured shifts of 11 sites. Four of those are complex ions, which we calculated in salts of our own choice. We haven't compared this nucleus's calculated couplings with measured ones.", "The gradients are those of the magnetic state, whose order, uneven filling of the orbitals or slight distortion can give a site a gradient or an asymmetry that the structure's symmetry forbids.", "The remaining notes are on the crystal's structure and ground state.", "r²SCAN can give a metal moments that are too large, or that the real one lacks, and can choose the wrong order."], "caution": "The crystal's structure or ground state is in some doubt; see the notes after the results.", "structure": {"cell": {"a": 5.256, "c": 12.342}, "sites": [["Sc", "6c", 0, 0, 0.3762], ["Ru", "9d", 0.5, 0, 0.5], ["Ga", "3a", 0, 0, 0]], "relaxed_in": "r²SCAN", "starting_structure": "a calculated one from the Alexandria database"}, "values": {"sites": {"Ru": {"isomer_shift_mm_per_s": 0.0, "quadrupole_coupling_mm_per_s": -0.57, "Vzz_1e21_V_per_m2": -7.38, "asymmetry": 0.71, "Vzz_axis": "at 43° to its shortest bond (to Ga)", "contact_hyperfine_field_T": null}}}, "ground_state": {"method": "r²SCAN", "program": "dft", "energy_above_hull_meV_per_atom": 42, "magnetic_order": "ferromagnetic"}, "notes_on_the_results": {"notes": ["At Ru the calculation gives a contact hyperfine field of −19.3 T, counted as positive along the crystal's net spin moment.", "By Löwdin's projections, Ru's d orbitals hold 7.37 electrons, and dxy + dx²−y² − (dxz + dyz)/2 − dz² is +0.22, with z along the axis of Vzz. These counts move charge from anions to cations, so they compare only between sites with like neighbours, and to about 0.03 electron. A positive imbalance makes Vzz more positive, but uneven p orbitals, which aren't counted, often outweigh it.", "The remaining notes are on the crystal's structure and ground state.", "The ground state leaves out spin–orbit coupling, which is strong on Ru, and can change or remove the moments, and with them the order and any gap."]}, "run_times": {"this_property": ["r²SCAN single point with electric field gradients, 2 runs (6 atoms, spin-polarised): 31 s (13×13×13 k-mesh) and 60 s (16×16×16 k-mesh) on 16 vCPUs.", "r²SCAN single point (6 atoms, 1,024 k-points, spin-polarised): 42 s on 4 vCPUs (AMD EPYC).", "Together these used 27 vCPU-minutes."]}}